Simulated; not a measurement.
{"formula": "Rb2Cu(H2P2O7)2·2H2O", "space_group": "P-1", "property": "vacancy", "of": {"defect": "Cu vacancy", "charge": 0}, "method": {"name": "r²SCAN supercell, relaxed in a fixed cell", "program": "dft", "known_error": "In 25 pure metals the vacancy's energy was 0.3 eV from the measured one on average and up to 1.1 eV off, and five vacancies other than O's in compounds with a gap were 0.2 to 1.1 eV too low; no alloy or metallic compound was checked, and of magnetic compounds only two oxides, whose O vacancies were 0.3 and 0.9 eV too high."}, "notes": ["Only the neutral defect was calculated, though in a crystal with a gap a charged one may cost less.", "The remaining notes are on the crystal's structure and ground state.", "r²SCAN can choose the wrong magnetic order, or give one to a crystal that really has none."], "caution": "The crystal's structure or ground state is in some doubt; see the notes after the results.", "structure": {"cell": {"a": 6.887, "b": 7.458, "c": 7.827, "alpha": 83.72, "beta": 71.87, "gamma": 84.32}, "sites": [["Rb", "2i", 0.3906, 0.7738, 0.2205], ["Cu", "1a", 0, 0, 0], ["H", "2i", 0.1154, 0.3164, 0.7636], ["H", "2i", 0.132, 0.1864, 0.6157], ["H", "2i", 0.2477, 0.4557, 0.0287], ["H", "2i", 0.4457, 0.2298, 0.3952], ["P", "2i", 0.1734, 0.2302, 0.2334], ["P", "2i", 0.2472, 0.6885, 0.7577], ["O", "2i", 0.0552, 0.2133, 0.7385], ["O", "2i", 0.0659, 0.7284, 0.6657], ["O", "2i", 0.1969, 0.1136, 0.0815], ["O", "2i", 0.2312, 0.8286, 0.887], ["O", "2i", 0.2391, 0.4956, 0.8388], ["O", "2i", 0.2648, 0.4162, 0.1536], ["O", "2i", 0.264, 0.1497, 0.3781], ["O", "2i", 0.435, 0.7122, 0.5854]], "relaxed_in": "r²SCAN", "starting_structure": "a calculated one from the Materials Project"}, "values": {"formation_energy_with_its_atom_put_in_its_element_eV": null, "element_as": null, "change_of_net_moment_muB": null}, "ground_state": {"method": "r²SCAN", "program": "dft", "energy_above_hull_meV_per_atom": 5, "magnetic_order": "ferromagnetic", "kind_of_order_is_decided_in_this_method": false}, "notes_on_the_results": {"notes": ["Its energy isn't settled. Of the 50 atoms over 5.1 Å away, it moves 7 by more than the 0.5 Å that is allowed. The largest such move is O's 0.65 Å, so the supercell may be too small for it, or the crystal unstable. The electrons or holes that it frees crowd the bands of so small a supercell, which can make its energy far too high. It changes the moments of atoms over 5.1 Å away by up to 0.4 μB, so the supercell has left the crystal's magnetic state. In a supercell of 93 atoms that repeats every 10.2 Å, the calculation gave 2.12 eV for the vacancy, against fcc Cu (space group Fm-3m). That is after 2.18 eV was taken off, by an estimate, for electrons or holes that crowd the bands. The cell's net moment changed by +1.00 μB. A lone vacancy's energy in this crystal may be very different, so nothing here counts as a value. A learned potential (PET-OMat) gave DFT its first guess. Four further starting structures for DFT had a new bond between two of the vacancy's anions. One of those gave the lowest form, though those anions moved apart again.", "The remaining notes are on the crystal's structure and ground state.", "The magnetic order is undecided, since the lowest states are too close to rank with confidence.", "Without a U, the gap in r²SCAN of a compound with moments on an open d shell can be several times too narrow."]}, "run_times": {"this_property": ["The learned potential PET-OMat, relaxations of a supercell with a vacancy (92 atoms, 1 defect position): 4.1 min on 16 vCPUs (AMD EPYC).", "r²SCAN relaxation in a fixed cell, 8 runs (6 k-points, spin-polarised): from 77 s (92 atoms, 16 steps) to 3.0 min (92 atoms, 23 steps) on 16 vCPUs (AMD EPYC), summing to 15 min.", "r²SCAN single point, 8 runs (spin-polarised): from 14 s (31 atoms, 18 k-points) to 66 s (92 atoms, 18 k-points) on 16 vCPUs (AMD EPYC), summing to 4.8 min.", "Together these used 6.3 vCPU-hours.", "Its runs, timed or not, include those on the perfect crystal, but not any shared ones behind its element's energy."]}}